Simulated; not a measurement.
{"formula": "Pd8PtZn2", "space_group": "C2/m", "property": "Bader charges", "method": {"name": "r²SCAN, with Bader's analysis of the density", "program": "our DFT code", "known_error": "In our tests on over 100 crystals, our DFT code's and VASP's mean charges of an element differed by 0.01 e in the median, and by about 0.3 e at most, in perchlorates, where our DFT code's match a calculation with all the electrons."}, "notes": ["Sites are numbered by element in the order of the structure's list, and are given only where an element's atoms differ by 0.05 e or more.", "A Bader charge is not an oxidation state: in a salt it's usually smaller, and in an alloy it also counts how the atoms share the space.", "Our own script averages the atoms' charges, and gives any maximum of the density on a bond between two like atoms of a non-metal or metalloid to those atoms.", "Electrons between the atoms, as in an electride, count as an atom's unless the density has a maximum there.", "The values leave out spin–orbit coupling."], "structure": {"cell": {"a": 13.997, "b": 3.915, "c": 6.095, "beta": 105.2}, "sites": [["Pd", "4i", 0.091, 0, 0.4501], ["Pd", "4i", 0.1824, 0, 0.9114], ["Pd", "4i", 0.2723, 0, 0.3663], ["Pd", "4i", 0.4554, 0, 0.2649], ["Pt", "2a", 0, 0, 0], ["Zn", "4i", 0.3623, 0, 0.8165]], "relaxed_in": "r²SCAN", "starting_structure": "a calculated one from the Alexandria database"}, "values": {"mean_charges_e": {"Pd": -0.11, "Pt": -0.39, "Zn": 0.62}, "charges_of_unlike_sites_e": {"Pd1": -0.09, "Pd2": -0.13, "Pd3": -0.14, "Pd4": -0.06}, "mean_basin_volumes_Å3": {"Pd": 15.3, "Pt": 17.4, "Zn": 10.8}}, "ground_state": {"method": "r²SCAN", "program": "our DFT code", "energy_above_hull_meV_per_atom": 13, "magnetic_order": "none"}, "run_times": {"this_property": ["Our DFT code, r²SCAN single point with Bader charges (11 atoms, 600 k-points): 25 s on 16 vCPUs (AMD EPYC)."]}}